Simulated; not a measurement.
{"formula": "TlSrZnBr5", "space_group": "C2/c", "property": "orbital make-up of the electronic states", "method": {"name": "r²SCAN+rVV10, with Löwdin's projections of the states", "program": "our DFT code", "known_error": "In our tests on 61 crystals, our DFT code and VASP agreed within 0.05 eV on a centre and 1 point on a share nine times in ten, but another choice of orbitals often changes a share by 10 to 60% of itself, and typically moves a centre by 0.1 eV, or by 0.3 for an early metal's d and 0.7 for a metal's p."}, "notes": ["Our DFT code projects the states on free atoms' orbitals, made orthogonal by Löwdin's method, and our own script averages over energy, so counts and shares are approximate.", "A shell's centre is the mean energy of the middle 80% of its filled states, over all its element's atoms, and its marks are the means around their 10% and 90% points. Its count includes its share of the bonds, so a formally empty shell has one too.", "In our tests against measurement (in arXiv:1505.05245 and arXiv:2007.11150), r²SCAN put the d states of Zn and Cd 1.6 to 3.2 eV too high.", "Energies are from the valence-band top, and states are counted down to −17 eV. A shell may have gaps between its marks, so its centre is a mean and needn't be a level. Weight in a distant band can pull a mark far out, and the centre too.", "The shares of the highest filled and the lowest empty state are means over any states that are degenerate with them. Those within 0.3 eV can differ, since a flatter band nearby can outweigh that state.", "The rest of the states lies in shells that aren't named, such as most elements' outer s, or in no orbital, as between the atoms. At the lowest empty state it is so large that the named shells are a poor description. Most metals' empty p shells aren't projected on, so their neighbours' counts and shares take in part of that weight.", "The empty d shell of Sr is projected on for the shares, and not for the counts.", "The d shell of Sr is wide enough to take in part of the neighbours' states, so its weight in the filled states can be too high.", "These states are calculated without spin–orbit coupling, which would split Br 4p and Tl 6p.", "The remaining notes are on the crystal's structure and ground state.", "Without spin–orbit coupling, the gap in r²SCAN+rVV10 of a halide of Tl or Pb is typically about 10% too narrow.", "With spin–orbit coupling a gap in r²SCAN+rVV10 is usually too narrow, so it needn't be nearer the real one than the gap without."], "values": {"filled_shells": {"Tl 6s": {"electrons_per_atom": 2.0, "centre_eV": -3.03, "lower_mark_eV": -4.1, "upper_mark_eV": -0.1}, "Tl 6p": {"electrons_per_atom": 0.8, "centre_eV": null, "lower_mark_eV": null, "upper_mark_eV": -1.0}, "Zn 3d": {"electrons_per_atom": 10.0, "centre_eV": -5.45, "lower_mark_eV": -5.5, "upper_mark_eV": -4.9}, "Br 4p": {"electrons_per_atom": 5.6, "centre_eV": -1.25, "lower_mark_eV": -2.9, "upper_mark_eV": -0.4}}, "shares_within_0.3_eV_of_the_valence_band_top_percent": {"Br 4p": 75, "Tl 6s": 21, "Sr 4d": 2, "Zn 3d": 1, "the rest": 1}, "shares_within_0.3_eV_of_the_conduction_band_bottom_percent": {"Tl 6p": 51, "Br 4p": 9, "Sr 4d": 6, "the rest": 34}, "shares_of_the_highest_filled_state_percent": {"Br 4p": 74, "Tl 6s": 24, "Zn 3d": 1, "the rest": 1}, "shares_of_the_lowest_empty_state_percent": {"Tl 6p": 45, "Br 4p": 7, "Sr 4d": 6, "Tl 6s": 1, "the rest": 41}}, "structure": {"cell": {"a": 9.411, "b": 12.677, "c": 10.216, "beta": 113.14}, "sites": [["Tl", "4e", 0, 0.3586, 0.25], ["Sr", "4a", 0, 0, 0], ["Zn", "4e", 0, 0.6823, 0.25], ["Br", "4e", 0, 0.1095, 0.25], ["Br", "8f", 0.1343, 0.2117, 0.6393], ["Br", "8f", 0.1681, 0.4259, 0.9457]], "relaxed_in": "r²SCAN+rVV10", "starting_structure": "a calculated one from the Alexandria database"}, "ground_state": {"method": "r²SCAN+rVV10", "program": "our DFT code", "energy_above_hull_meV_per_atom": 60, "magnetic_order": "none"}, "notes_on_the_results": {"notes": ["Part of Tl 6p lies far down, among the s bands, which pull its lower mark down to −13.7 eV, and can pull its centre too, which comes out at −3.81 eV, so neither is given as a value."]}, "run_times": {"this_property": ["Our DFT code, r²SCAN+rVV10 single point with density of states, 2 runs (16 atoms, 48 k-points, 384-point k-mesh for the density of states): 32 to 70 s each on 16 vCPUs.", "Of these, the runs added for the analysis of the shells (methods run: r²SCAN+rVV10) used 19 vCPU-minutes.", "Of these, the runs added for the analysis of the band edges (methods run: r²SCAN+rVV10) used 8.5 vCPU-minutes.", "A calculation may also rest on runs that weren't added for it."]}}